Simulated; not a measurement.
{"material": "amorphous Hf₀.₉Zr₀.₁O₂ on GaN", "family": "amorphous insulators on GaN and silicon carbide", "design": {"channel": "GaN", "host": "Hf", "guest": "Zr", "share": 0.1, "nitrogen": 0}, "what": "one cell of amorphous Hf₀.₉Zr₀.₁O₂", "formula": "Hf30Zr3O66", "method": "Quenched from the melt with the learned potential PET-MAD, which also gave the vibrations, and relaxed with its cell in r²SCAN (our DFT code). The gap with vibrations is from one snapshot, so its difference from the gap at rest is noisy. A gap is at Γ. It passes over one filled level for every 20 anions, and up to as many empty ones that are spread over fewer than ten atoms. The optical permittivity is from r²SCAN in VASP.", "check_against_measurements": {"summary": "Barriers for holes were compared with 18 photoemission values from three groups, mostly of simple oxides on GaN. A change of insulator within one group's values was 0.63 eV off, against 1.03 eV for predicting no change, but among the metal oxides alone it was hardly better than predicting no change. Barriers for electrons failed the same check (1.6 eV off, no better than no change), and oxynitrides, the interface's own dipole and the other properties are unchecked.", "properties": {"barrier for holes": {"bar": "missed, with an error in a change of 0.63 eV, where 0.5 was allowed and predicting no change gives 1.03", "least_change_taken_as_resolved": "0.65 eV"}}, "failed": {"barrier for electrons": "an error in a change of 1.63 eV, against a bar of 0.50 and 1.60 for predicting no change"}}, "known_limit": "Against 12 measured cases on GaN and SiC, ten of this method's conduction edges were within about 0.8 eV, as often high as low. MgO's was about 3 eV too low, and that of an oxide of Al and Ti 1.5 eV too high. So a change in the barrier for electrons between insulators was no better than predicting none.", "caveats": ["By our own rule, a cell is partly crystallised if its cations' strongest Bragg peak is over half a perfect crystal's. Glassy ones have 0.15 to 0.4 of it, and some lie between.", "The hybrid's gaps of these glasses can miss those of real films by about 2 eV either way. Silica's is 9.9 eV against a measured 8.9 (Afanas'ev and Stesmans, 2000), and MgO's barriers on GaN are 2.3 eV for holes and 0.1 for electrons, against a measured 1.2 and 2.8 (Supardan and colleagues, 2019)."], "quench_ps": 13.8, "partly_crystallised": false, "density_g_cm3": 8.339, "optical_permittivity_zz": 3.982, "gap_ev": {"r2scan": 4.533, "hse06": 5.611, "dielectric_dependent_pbe0": 6.381, "dielectric_dependent_pbe0_with_vibrations": 6.204}, "cations": {"Hf": {"anions_around": 6.167, "median_bond_angstrom": 2.105}, "Zr": {"anions_around": 7.0, "median_bond_angstrom": 2.169}}, "largest_force_left_ev_angstrom": 0.026, "structure_from_learned_potential": {"lattice_angstrom": [[10.992, 0.0, 0.0], [0.0, 10.992, 0.0], [0.0, 0.0, 10.992]], "sites_fractional": [["O", 0.2066, 0.7015, 0.3886], ["Hf", 0.4472, 0.3799, 0.8611], ["Hf", 0.5396, 0.945, 0.5401], ["O", 0.9986, 0.6578, 0.6195], ["O", 0.0437, 0.1296, 0.8907], ["O", 0.185, 0.3234, 0.9209], ["O", 0.5948, 0.3368, 0.9865], ["Hf", 0.5385, 0.8453, 0.1839], ["O", 0.1129, 0.9096, 0.7941], ["O", 0.9092, 0.9136, 0.9936], ["Hf", 0.0975, 0.7995, 0.4885], ["O", 0.3916, 0.3026, 0.6946], ["O", 0.9261, 0.7005, 0.9192], ["O", 0.1769, 0.4291, 0.1668], ["O", 0.5227, 0.6633, 0.2386], ["Hf", 0.5585, 0.2779, 0.3791], ["O", 0.6141, 0.4264, 0.2902], ["O", 0.3637, 0.5368, 0.7344], ["Hf", 0.7785, 0.1295, 0.5679], ["O", 0.713, 0.6911, 0.8273], ["O", 0.1706, 0.1843, 0.5368], ["Hf", 0.7092, 0.4072, 0.6518], ["O", 0.9762, 0.207, 0.2506], ["O", 0.4307, 0.7796, 0.7965], ["Hf", 0.537, 0.1813, 0.0877], ["O", 0.5709, 0.4019, 0.5321], ["O", 0.0535, 0.5005, 0.8028], ["O", 0.7324, 0.9616, 0.5237], ["Hf", 0.0638, 0.0965, 0.3903], ["O", 0.411, 0.2081, 0.9411], ["Hf", 0.7607, 0.4066, 0.9975], ["Zr", 0.5485, 0.6627, 0.7165], ["O", 0.9492, 0.1727, 0.5219], ["O", 0.7107, 0.2365, 0.692], ["O", 0.8055, 0.3403, 0.1619], ["O", 0.8708, 0.056, 0.7309], ["O", 0.6054, 0.1461, 0.2578], ["Hf", 0.7717, 0.8625, 0.3658], ["O", 0.3443, 0.4848, 0.366], ["O", 0.739, 0.5807, 0.0638], ["O", 0.2446, 0.0925, 0.7335], ["Hf", 0.2724, 0.3198, 0.29], ["Hf", 0.2983, 0.9049, 0.7261], ["O", 0.0659, 0.9679, 0.55], ["O", 0.2176, 0.7593, 0.6361], ["Hf", 0.2282, 0.9463, 0.2032], ["Hf", 0.3783, 0.6611, 0.3633], ["O", 0.3611, 0.4817, 0.9782], ["Hf", 0.1887, 0.5999, 0.7193], ["Zr", 0.0516, 0.0834, 0.6918], ["O", 0.0969, 0.3615, 0.3705], ["Hf", 0.7929, 0.1619, 0.239], ["O", 0.4274, 0.2742, 0.2071], ["O", 0.8904, 0.4263, 0.5533], ["Hf", 0.3553, 0.1533, 0.5896], ["O", 0.3482, 0.9617, 0.5461], ["O", 0.7268, 0.1139, 0.0707], ["O", 0.7523, 0.5943, 0.6251], ["O", 0.5361, 0.1315, 0.5174], ["O", 0.7312, 0.8104, 0.183], ["Hf", 0.1856, 0.492, 0.9947], ["Hf", 0.0576, 0.3476, 0.5471], ["O", 0.8837, 0.5243, 0.3064], ["Hf", 0.7573, 0.779, 0.9857], ["O", 0.7413, 0.2333, 0.4149], ["Hf", 0.8825, 0.6099, 0.7674], ["O", 0.3733, 0.2839, 0.4526], ["Hf", 0.0013, 0.3232, 0.8743], ["Hf", 0.8672, 0.6011, 0.4764], ["O", 0.4429, 0.627, 0.5302], ["Hf", 0.2402, 0.1324, 0.9247], ["Hf", 0.5084, 0.9231, 0.8974], ["Hf", 0.6876, 0.5758, 0.2431], ["O", 0.583, 0.8933, 0.3603], ["O", 0.1474, 0.8288, 0.0992], ["O", 0.9861, 0.4367, 0.0322], ["O", 0.1947, 0.4655, 0.5859], ["Hf", 0.0684, 0.8178, 0.9434], ["O", 0.4956, 0.0001, 0.0761], ["O", 0.5852, 0.4722, 0.7733], ["Hf", 0.8373, 0.0638, 0.9168], ["O", 0.6964, 0.943, 0.8948], ["O", 0.7206, 0.6749, 0.3957], ["O", 0.5667, 0.7829, 0.0096], ["O", 0.0323, 0.2711, 0.7085], ["Hf", 0.3876, 0.449, 0.5593], ["O", 0.3255, 0.9598, 0.9063], ["O", 0.9278, 0.7705, 0.4238], ["O", 0.8654, 0.0123, 0.3186], ["O", 0.8267, 0.4449, 0.8189], ["O", 0.5939, 0.7929, 0.6127], ["O", 0.2207, 0.1392, 0.3067], ["O", 0.8451, 0.2497, 0.9312], ["Zr", 0.9833, 0.3927, 0.218], ["O", 0.2107, 0.0803, 0.0861], ["O", 0.179, 0.6633, 0.9021], ["O", 0.109, 0.926, 0.3355], ["O", 0.4824, 0.0013, 0.7246], ["O", 0.3677, 0.8389, 0.2527]]}, "structure_after_r2scan": {"lattice_angstrom": [[10.84, 0.2, 0.035], [0.2, 11.117, 0.375], [0.035, 0.375, 11.062]], "sites_fractional": [["O", 0.2066, 0.7342, 0.3827], ["Hf", 0.4479, 0.378, 0.8611], ["Hf", 0.543, 0.9526, 0.5132], ["O", 0.0042, 0.6601, 0.6248], ["O", 0.0384, 0.1188, 0.8959], ["O", 0.1722, 0.3022, 0.9491], ["O", 0.5915, 0.336, 0.986], ["Hf", 0.5366, 0.8451, 0.1731], ["O", 0.1106, 0.9064, 0.7965], ["O", 0.9056, 0.9041, 0.9907], ["Hf", 0.0962, 0.812, 0.4982], ["O", 0.3986, 0.3072, 0.7], ["O", 0.9246, 0.6964, 0.9136], ["O", 0.1651, 0.4375, 0.1692], ["O", 0.5221, 0.6643, 0.2398], ["Hf", 0.5656, 0.2843, 0.3771], ["O", 0.6196, 0.4344, 0.2911], ["O", 0.368, 0.539, 0.7294], ["Hf", 0.7763, 0.1263, 0.5689], ["O", 0.7108, 0.6972, 0.8195], ["O", 0.1822, 0.1957, 0.5473], ["Hf", 0.7167, 0.4093, 0.6529], ["O", 0.9751, 0.203, 0.2658], ["O", 0.4344, 0.7868, 0.7895], ["Hf", 0.5338, 0.1809, 0.0911], ["O", 0.5813, 0.4035, 0.5305], ["O", 0.0677, 0.4884, 0.813], ["O", 0.7412, 0.9662, 0.5], ["Hf", 0.0919, 0.1178, 0.3993], ["O", 0.4029, 0.2041, 0.9476], ["Hf", 0.7595, 0.4066, 0.9974], ["Zr", 0.5498, 0.6695, 0.7093], ["O", 0.9533, 0.1616, 0.5285], ["O", 0.7196, 0.2387, 0.6904], ["O", 0.8015, 0.3368, 0.1627], ["O", 0.8685, 0.0481, 0.7347], ["O", 0.6035, 0.1473, 0.264], ["Hf", 0.7728, 0.8604, 0.3536], ["O", 0.3409, 0.5008, 0.3719], ["O", 0.7366, 0.5785, 0.057], ["O", 0.2424, 0.0976, 0.7472], ["Hf", 0.2812, 0.3399, 0.2933], ["Hf", 0.2927, 0.9075, 0.723], ["O", 0.1032, 0.9729, 0.5659], ["O", 0.2248, 0.7613, 0.6354], ["Hf", 0.1926, 0.8914, 0.209], ["Hf", 0.3825, 0.6701, 0.3635], ["O", 0.3456, 0.4688, 0.9684], ["Hf", 0.1902, 0.5998, 0.7187], ["Zr", 0.0506, 0.0838, 0.6973], ["O", 0.0932, 0.3601, 0.376], ["Hf", 0.7918, 0.1564, 0.2359], ["O", 0.4354, 0.2941, 0.2092], ["O", 0.8947, 0.4296, 0.553], ["Hf", 0.3705, 0.1578, 0.6093], ["O", 0.3566, 0.9767, 0.5457], ["O", 0.7176, 0.1166, 0.069], ["O", 0.7547, 0.5999, 0.6217], ["O", 0.5539, 0.1351, 0.527], ["O", 0.7285, 0.7934, 0.1741], ["Hf", 0.1685, 0.4843, 0.9903], ["Hf", 0.0699, 0.3532, 0.5543], ["O", 0.8831, 0.5251, 0.3038], ["Hf", 0.7549, 0.7762, 0.9808], ["O", 0.7496, 0.2272, 0.4082], ["Hf", 0.8776, 0.6142, 0.7654], ["O", 0.3842, 0.2934, 0.4595], ["Hf", 0.9999, 0.3138, 0.8779], ["Hf", 0.8709, 0.6035, 0.4717], ["O", 0.4519, 0.6316, 0.5278], ["Hf", 0.2337, 0.1163, 0.9407], ["Hf", 0.503, 0.9295, 0.8932], ["Hf", 0.6943, 0.5812, 0.2385], ["O", 0.5789, 0.8941, 0.3467], ["O", 0.1206, 0.7755, 0.1113], ["O", 0.9734, 0.4276, 0.0312], ["O", 0.1975, 0.4718, 0.5863], ["Hf", 0.0648, 0.8052, 0.9435], ["O", 0.4974, 0.0025, 0.0693], ["O", 0.5886, 0.4744, 0.7698], ["Hf", 0.833, 0.0623, 0.9187], ["O", 0.6932, 0.9471, 0.8951], ["O", 0.7224, 0.6745, 0.3908], ["O", 0.5622, 0.7829, 0.005], ["O", 0.0244, 0.27, 0.7115], ["Hf", 0.398, 0.4529, 0.5602], ["O", 0.317, 0.9461, 0.9103], ["O", 0.93, 0.7734, 0.4257], ["O", 0.8518, 0.9896, 0.2642], ["O", 0.8315, 0.4477, 0.8179], ["O", 0.5925, 0.8065, 0.6046], ["O", 0.2356, 0.1695, 0.3069], ["O", 0.84, 0.2475, 0.9335], ["Zr", 0.9776, 0.3876, 0.2223], ["O", 0.193, 0.0333, 0.0969], ["O", 0.1762, 0.6592, 0.8942], ["O", 0.0947, 0.947, 0.3475], ["O", 0.4712, 0.02, 0.7289], ["O", 0.3643, 0.835, 0.2401]]}, "run_times": ["r²SCAN and HSE06 on the channel's crystal in our DFT code (4 atoms): 11 s on 16 vCPUs (Intel Xeon).", "melt, quench and vibrations of the glass with PET-MAD, 6 runs (99 atoms): 1,699 to 2,197 s each on 4 vCPUs (AMD EPYC).", "r²SCAN relaxation of the glass in our DFT code, 6 runs (99 atoms): 256 to 1,039 s each on 16 vCPUs (AMD EPYC, Intel Xeon).", "levels of the glass in our DFT code, once with HSE06 and twice with dielectric-dependent PBE0, 6 runs (99 atoms): 452 to 1,726 s each on 16 vCPUs (AMD EPYC, Intel Xeon).", "melt and quench of the insulator on the channel with PET-MAD, 10 runs (282 atoms): 1,193 to 2,092 s each on 16 vCPUs (AMD EPYC).", "r²SCAN relaxation of the stack in our DFT code, 10 runs (372 atoms): 417 to 1,278 s each on 16 vCPUs (AMD EPYC, Intel Xeon)."]}